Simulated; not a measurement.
{"material": "amorphous SiO₂/largely crystalline HfO₂ with an oxide layer of 75% B and 25% La", "family": "dipole layers between amorphous silica and largely crystalline hafnia", "design": {"dopant": "B", "codopant": "La", "share": 25}, "added_cations_1e14_per_cm2": {"B": 5.44, "La": 1.81}, "method": "Learned potentials made this structure. NEP89 quenched the two films, and PET-MAD relaxed them, and then, with every mass set to 25 u, melted the middle of the stack at 5000 K, held it at 3200 K for 4.5 ps, cooled it to 1400 K in 9 ps and then to 100 K, and relaxed it. r²SCAN at 500 eV (PAW, Γ point, dipole correction) then relaxed it for up to 12 steps, towards 0.12 eV/Å. Atoms tagged 0 stayed where the potentials put them, and those tagged 2 moved as one body. The undoped stacks' and crystalline oxides' values were calculated beforehand in the DFT code, with the same PAW files. A threshold shift is the vacuum step of a blank, which is the same stack with a layer of HfO₂, less this stack's.", "check_against_measurements": "This method missed its check: for six elements, differences between mean shifts were 0.32 V off, where 0.25 was allowed and predicting no change gives 0.44. That supports a large change's direction, and not its size. The other quantities are unchecked.", "limits": "There is no silicon channel, gate metal or fixed charge, and the layer was put at the interface by hand. The potentials have no explicit long-range electrostatics. PET-MAD's energies favour large dipoles more than r²SCAN's do, so it probably exaggerates differences between layers. The slab's free faces can set its gap. The melt's height is fixed by an assumed volume for each oxide, which the added thickness mostly repeats.", "note": "This is one small glass. Its step scatters from glass to glass by 0.6 to 1.2 V, depending on the layer, so only the mean of many is a prediction. A state's shares are as the DFT code divides it among the atoms, and another division would give other shares.", "zero_of_the_shifts": "The blank only adds HfO₂ to HfO₂, which should shift nothing, yet its vacuum step lies 0.26 ± 0.05 V from that of the stack with no layer, for an unknown cause. So the zero of these shifts is unsure by about that much, and those from the blank were mostly more negative than the measured ones.", "threshold_shift_of_all_cells_V": {"mean": -0.348, "standard_error": 0.078, "cells": 126, "mean_from_the_stack_with_no_layer": -0.085}, "r2SCAN": {"vacuum_step_hafnia_less_silica_eV": -0.695, "slab_gap_eV": 3.67, "highest_filled_state_shares": {"O": 0.94, "Si": 0.0, "Hf": 0.05, "B": 0.0, "La": 0.0}, "lowest_empty_state_shares": {"O": 0.47, "Si": 0.0, "Hf": 0.52, "B": 0.0, "La": 0.0}, "threshold_shift_V": -0.98, "largest_force_left_eV_per_angstrom": 0.084, "dopants": {"B": {"effective_coordination_number": 2.96, "oxygen_bond_angstrom": 1.372, "share_of_its_oxygens_on_Si": 0.13, "share_of_its_oxygens_on_Hf": 0.53}, "La": {"effective_coordination_number": 5.52, "oxygen_bond_angstrom": 2.445, "share_of_its_oxygens_on_Si": 0.0, "share_of_its_oxygens_on_Hf": 0.8}}, "Si_O_Si_bridges": 47, "oxygens_on_one_Si": 2, "O_O_bonds": 0}, "structure_from_the_learned_potentials": {"cell_angstrom": [10.5, 10.5, 29.0], "elements": "O O O Si O O O Si Si Si O O O O Si O O O O O O O O O O Si Si O O O Si Si O Si O O Si O O O Si Si Si O Si O O Si O O O O O O O O Si O Si O O Si Si O Si O Si Si O Si O O O Hf O O Hf O O Hf O O O Hf O O Hf Hf Hf O O Hf Hf O O O Hf Hf O O O O O O O Hf O Hf Hf Hf O O O O O O O Hf O O Hf O O Hf O Hf O O O Hf Hf O Hf O O O O O O O O Hf Hf O O B B O O B O La B O O La O B O O B O O O", "tags": "10011101101011011000001010011010111000100000101001110010001011000011011122122111111212222111221121222212211112121222111122112111111121211222212111111111111111111111", "positions_angstrom": [[9.87, 1.969, 12.697], [8.244, 7.063, 5.17], [1.873, 1.411, 6.99], [3.142, 3.902, 12.089], [2.599, 5.395, 12.49], [2.474, 6.231, 10.107], [1.326, 9.439, 7.259], [7.883, 6.133, 11.141], [9.874, 2.686, 9.581], [7.905, 9.722, 8.466], [7.217, 2.548, 12.244], [9.821, 8.393, 6.448], [9.253, 5.669, 11.872], [2.111, 2.735, 12.612], [4.308, 3.884, 6.379], [1.128, 0.298, 11.746], [5.737, 3.305, 10.157], [9.495, 9.501, 8.795], [7.973, 9.884, 5.255], [5.726, 4.216, 5.655], [7.394, 2.097, 5.523], [3.8, 10.243, 7.484], [10.119, 7.26, 13.407], [7.485, 3.846, 7.572], [7.653, 5.926, 9.528], [7.238, 3.66, 5.959], [0.405, 1.994, 6.739], [0.694, 2.611, 10.5], [6.722, 5.172, 11.823], [1.698, 5.361, 7.726], [4.499, 8.802, 12.614], [2.68, 9.256, 8.106], [3.282, 3.811, 10.484], [2.141, 9.621, 11.266], [8.745, 1.775, 10.294], [7.784, 0.582, 7.585], [1.443, 4.853, 6.195], [3.001, 4.612, 5.684], [4.737, 3.69, 12.644], [8.394, 4.509, 5.18], [8.338, 4.94, 8.43], [3.43, 1.327, 7.379], [1.965, 6.646, 8.665], [0.536, 7.417, 8.722], [7.287, 9.272, 11.394], [4.382, 4.26, 7.983], [9.387, 4.191, 9.409], [0.031, 8.687, 7.851], [7.431, 8.528, 7.427], [2.33, 9.655, 9.655], [3.542, 9.955, 11.988], [5.974, 9.321, 12.301], [0.649, 3.451, 6.102], [0.347, 5.81, 5.392], [7.06, 9.706, 9.834], [4.195, 2.248, 6.292], [9.213, 5.822, 5.707], [9.158, 5.789, 7.334], [6.144, 3.665, 11.691], [9.852, 1.128, 5.859], [4.207, 7.38, 11.85], [0.884, 1.887, 11.93], [8.248, 0.815, 6.031], [3.086, 7.684, 8.046], [8.273, 8.459, 6.012], [10.147, 2.132, 8.134], [2.713, 6.782, 11.599], [4.318, 3.345, 9.338], [3.798, 1.894, 8.851], [8.456, 1.534, 11.864], [1.736, 8.098, 11.745], [7.764, 7.728, 11.422], [9.187, 1.032, 21.554], [5.263, 9.869, 22.255], [5.003, 6.156, 19.892], [3.989, 2.726, 23.452], [5.462, 6.19, 21.942], [1.619, 9.766, 20.06], [9.582, 7.931, 21.175], [3.949, 4.51, 19.396], [1.336, 7.547, 18.175], [5.42, 5.438, 15.505], [7.723, 2.596, 18.92], [2.882, 7.752, 23.198], [2.746, 8.972, 15.984], [1.095, 4.402, 21.759], [5.356, 2.656, 21.912], [7.816, 0.99, 23.09], [0.425, 6.399, 21.742], [7.452, 6.693, 20.972], [4.234, 5.698, 17.554], [7.867, 9.545, 16.363], [2.642, 4.405, 23.061], [3.443, 9.707, 23.647], [8.984, 3.855, 21.234], [6.793, 8.543, 19.43], [0.024, 2.6, 22.019], [1.939, 0.976, 19.077], [6.062, 8.138, 22.744], [6.911, 5.977, 23.439], [3.849, 4.31, 21.416], [6.377, 4.375, 21.535], [9.885, 5.964, 19.731], [8.776, 9.511, 23.052], [1.188, 8.347, 22.289], [0.916, 5.411, 18.377], [5.213, 1.535, 14.226], [5.682, 1.57, 18.343], [8.396, 4.501, 19.335], [8.038, 7.611, 22.613], [9.688, 4.298, 17.802], [9.185, 2.659, 23.572], [5.334, 2.727, 16.85], [1.512, 2.735, 23.624], [1.613, 6.161, 23.503], [1.166, 0.744, 22.084], [9.335, 9.809, 19.633], [8.599, 7.798, 19.336], [7.386, 3.644, 15.169], [5.164, 2.967, 19.726], [10.274, 9.84, 21.49], [3.916, 7.78, 21.54], [6.543, 8.026, 16.646], [5.492, 3.322, 15.02], [6.2, 0.046, 23.83], [5.634, 7.409, 18.344], [1.261, 3.302, 15.468], [0.226, 1.944, 19.694], [4.202, 8.584, 14.168], [2.621, 8.076, 19.742], [9.041, 1.078, 18.667], [9.184, 0.879, 16.701], [7.949, 4.303, 22.937], [9.294, 8.331, 17.421], [6.48, 0.928, 21.525], [2.186, 3.886, 18.743], [3.838, 0.937, 18.622], [6.71, 2.742, 23.42], [9.341, 6.036, 22.949], [3.866, 0.93, 21.576], [4.068, 6.018, 23.461], [0.926, 8.935, 16.746], [2.742, 1.126, 23.223], [7.119, 0.192, 17.978], [8.374, 8.098, 14.786], [4.287, 5.299, 16.258], [5.658, 0.466, 14.931], [6.975, 0.162, 14.977], [8.227, 10.444, 12.059], [9.606, 5.991, 13.2], [1.421, 5.476, 16.448], [9.594, 2.814, 15.31], [9.682, 8.139, 14.365], [1.996, 6.216, 20.198], [0.02, 9.029, 14.974], [7.764, 6.033, 15.852], [4.06, 8.539, 18.596], [3.869, 9.291, 15.322], [3.38, 4.426, 15.624], [4.728, 10.281, 15.729], [1.954, 4.375, 15.847], [9.403, 5.145, 14.226], [7.474, 6.041, 18.33], [1.062, 0.222, 17.552]]}, "structure_after_r2SCAN": {"cell_angstrom": [10.5, 10.5, 29.0], "elements": "O O O Si O O O Si Si Si O O O O Si O O O O O O O O O O Si Si O O O Si Si O Si O O Si O O O Si Si Si O Si O O Si O O O O O O O O Si O Si O O Si Si O Si O Si Si O Si O O O Hf O O Hf O O Hf O O O Hf O O Hf Hf Hf O O Hf Hf O O O Hf Hf O O O O O O O Hf O Hf Hf Hf O O O O O O O Hf O O Hf O O Hf O Hf O O O Hf Hf O Hf O O O O O O O O Hf Hf O O B B O O B O La B O O La O B O O B O O O", "tags": "10011101101011011000001010011010111000100000101001110010001011000011011122122111111212222111221121222212211112121222111122112111111121211222212111111111111111111111", "positions_angstrom": [[9.831, 1.96, 12.678], [8.244, 7.063, 5.17], [1.873, 1.411, 6.99], [3.109, 3.905, 12.067], [2.565, 5.393, 12.478], [2.42, 6.196, 10.101], [1.326, 9.439, 7.259], [7.867, 6.144, 11.119], [9.858, 2.679, 9.582], [7.905, 9.722, 8.466], [7.183, 2.555, 12.237], [9.821, 8.393, 6.448], [9.23, 5.686, 11.864], [2.096, 2.733, 12.587], [4.308, 3.884, 6.379], [1.121, 0.291, 11.759], [5.728, 3.317, 10.152], [9.495, 9.501, 8.795], [7.973, 9.884, 5.255], [5.726, 4.216, 5.655], [7.394, 2.097, 5.523], [3.8, 10.243, 7.484], [9.936, 7.301, 13.466], [7.485, 3.846, 7.572], [7.639, 5.928, 9.508], [7.238, 3.66, 5.959], [0.405, 1.994, 6.739], [0.667, 2.585, 10.505], [6.699, 5.192, 11.799], [1.698, 5.361, 7.726], [4.474, 8.711, 12.554], [2.68, 9.256, 8.106], [3.259, 3.816, 10.464], [2.122, 9.608, 11.273], [8.708, 1.781, 10.279], [7.784, 0.582, 7.585], [1.443, 4.853, 6.195], [3.001, 4.612, 5.684], [4.706, 3.715, 12.614], [8.394, 4.509, 5.18], [8.338, 4.94, 8.43], [3.43, 1.327, 7.379], [1.965, 6.646, 8.665], [0.536, 7.417, 8.722], [7.258, 9.274, 11.386], [4.382, 4.26, 7.983], [9.383, 4.19, 9.408], [0.031, 8.687, 7.851], [7.431, 8.528, 7.427], [2.318, 9.651, 9.658], [3.528, 9.908, 11.993], [5.941, 9.261, 12.279], [0.649, 3.451, 6.102], [0.347, 5.81, 5.392], [7.047, 9.719, 9.824], [4.195, 2.248, 6.292], [9.213, 5.822, 5.707], [9.158, 5.789, 7.334], [6.123, 3.684, 11.688], [9.852, 1.128, 5.859], [4.194, 7.346, 11.696], [0.854, 1.88, 11.948], [8.248, 0.815, 6.031], [3.086, 7.684, 8.046], [8.273, 8.459, 6.012], [10.147, 2.132, 8.134], [2.68, 6.763, 11.577], [4.311, 3.347, 9.34], [3.798, 1.894, 8.851], [8.423, 1.548, 11.851], [1.708, 8.08, 11.747], [7.77, 7.743, 11.377], [8.945, 0.81, 21.423], [5.022, 9.647, 22.124], [4.789, 5.939, 19.773], [3.748, 2.504, 23.321], [5.221, 5.967, 21.811], [1.368, 9.576, 19.922], [9.338, 7.718, 21.055], [3.621, 4.356, 19.29], [1.035, 7.359, 18.073], [5.178, 5.39, 15.475], [7.424, 2.498, 18.881], [2.641, 7.53, 23.067], [2.353, 8.567, 15.652], [0.853, 4.18, 21.628], [5.115, 2.434, 21.781], [7.575, 0.767, 22.959], [0.184, 6.176, 21.611], [7.278, 6.371, 20.835], [3.895, 5.596, 17.469], [7.642, 9.496, 16.262], [2.401, 4.183, 22.93], [3.202, 9.485, 23.516], [8.755, 3.643, 21.112], [6.503, 8.343, 19.473], [-0.217, 2.378, 21.888], [1.707, 0.781, 18.91], [5.821, 7.916, 22.612], [6.67, 5.755, 23.308], [3.608, 4.087, 21.285], [6.136, 4.153, 21.404], [9.651, 5.773, 19.619], [8.535, 9.288, 22.921], [0.947, 8.125, 22.158], [0.651, 5.201, 18.241], [4.899, 1.524, 14.15], [5.43, 1.445, 18.265], [8.072, 4.4, 19.301], [7.796, 7.389, 22.482], [9.377, 4.144, 17.693], [8.944, 2.437, 23.44], [5.092, 2.621, 16.784], [1.27, 2.513, 23.493], [1.372, 5.939, 23.372], [0.925, 0.521, 21.952], [9.091, 9.589, 19.506], [8.326, 7.62, 19.227], [7.164, 3.611, 15.123], [4.857, 2.809, 19.619], [10.033, 9.617, 21.359], [3.675, 7.557, 21.409], [6.286, 7.99, 16.636], [5.27, 3.276, 14.979], [5.959, -0.176, 23.698], [5.366, 7.28, 18.277], [1.099, 3.121, 15.277], [-0.017, 1.712, 19.566], [4.102, 8.346, 14.067], [2.339, 7.872, 19.613], [8.707, 0.933, 18.691], [8.937, 0.792, 16.735], [7.707, 4.081, 22.806], [8.984, 8.056, 17.269], [6.238, 0.706, 21.394], [1.894, 3.641, 18.576], [3.616, 0.757, 18.515], [6.469, 2.52, 23.289], [9.1, 5.813, 22.818], [3.625, 0.708, 21.445], [3.826, 5.795, 23.33], [0.629, 8.72, 16.601], [2.501, 0.904, 23.092], [6.872, 0.032, 17.976], [7.967, 8.068, 14.583], [4.018, 5.217, 16.174], [5.134, 0.403, 14.874], [6.41, -0.001, 15.107], [8.166, 10.462, 12.067], [9.48, 6.006, 13.219], [1.137, 5.267, 16.313], [9.384, 2.837, 15.454], [9.301, 8.187, 14.293], [1.821, 5.938, 20.012], [-0.532, 9.168, 14.989], [7.505, 6.031, 15.789], [3.757, 8.377, 18.478], [3.483, 9.06, 15.101], [3.162, 4.329, 15.49], [4.047, 10.246, 15.458], [1.743, 4.208, 15.69], [9.226, 5.156, 14.221], [7.186, 5.917, 18.214], [0.953, -0.034, 17.355]]}, "run_times": ["melt and quench of 2 cells with the learned potential PET-MAD, 64 runs (164 atoms): 2,804 to 8,060 s each on 4 vCPUs (AMD EPYC, Intel Xeon).", "r²SCAN relaxation, 128 runs (164 atoms): 140 to 1,223 s each on 16 vCPUs (AMD EPYC, Intel Xeon).", "HSE06 single point, 4 runs (164 atoms): 433 to 554 s each on 16 vCPUs (AMD EPYC)."]}